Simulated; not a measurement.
{"formula": "GdMg2Ag", "space_group": "Fm-3m", "property": "relaxed structure and formation energy", "method": {"name": "r²SCAN", "program": "dft", "known_error": "On alloys and other crystals with few anions or none in our tests, it missed measured formation enthalpies by 0.05 eV per atom and volumes by 1.5% on average. Its competing phases and elements may have used one too. Put on one zero, their energies agreed within 0.13 meV per atom in nine of ten, but about one magnetic run in fifty ended in another state."}, "notes": ["A learned potential took the relaxation's first steps, and DFT finished it. No distortion of lower symmetry was looked for, except any that an order of spins or orbitals brings, so the crystal may be unstable against one.", "The hull is built from a list of measured and predicted phases of these elements, in the same method. Most of those were relaxed by a learned potential and then loosely by DFT, which in a few left the potential's cell as it was.", "In our tests the cohesive energies of 22 transition metals missed by 0.4 eV per atom on average, and a compound carries its elements' errors in proportion.", "The states at the Fermi level are averaged over about 0.1 eV.", "The formation energy is relative to ferromagnetic hcp Gd, hcp Mg and fcc Ag.", "A real form can lie above another if it is made at high pressure or temperature. DFT can also misrank two forms, as r²SCAN puts rutile above anatase, and hcp Co above bcc.", "r²SCAN can choose the wrong magnetic order in a metal."], "caution": "Some of these results are doubtful; see the notes after them.", "structure": {"cell": {"a": 7.062}, "sites": [["Gd", "4a", 0, 0, 0], ["Mg", "8c", 0.25, 0.25, 0.25], ["Ag", "4b", 0.5, 0.5, 0.5]], "relaxed_in": "r²SCAN", "before_relaxation": {"source": "a calculated one from the Materials Project", "space_group": "Fm-3m", "cell": {"a": 7.182}, "sites": [["Gd", "4a", 0, 0, 0], ["Mg", "8c", 0.25, 0.25, 0.25], ["Ag", "4b", 0.5, 0.5, 0.5]]}}, "values": {"formation_energy_eV_per_atom": -0.065, "energy_above_hull_meV_per_atom": 134, "cohesive_energy_eV_per_atom": 2.64, "band_gap_eV": 0.0, "states_at_fermi_level_per_eV_per_atom": 0.39, "unenhanced_sommerfeld_coefficient_mJ_per_K2_per_mol_of_atoms": 0.92, "density_g_per_cm3": 5.92, "volume_Å3_per_atom": 22.01, "magnetic_order": "antiferromagnetic", "kind_of_order_is_decided_in_this_method": true, "net_moment_μB_per_formula_unit": 0.0, "dimensions_of_bonding": 3, "is_polar": false, "nearest_neighbours_Å": {"Gd–Mg": 3.06, "Mg–Ag": 3.06}, "neighbours": {"Gd": "8 Mg at 3.06 Å and 6 Ag at 3.53 Å", "Mg": "4 Ag at 3.06 Å, 4 Gd at 3.06 Å and 6 Mg at 3.53 Å", "Ag": "8 Mg at 3.06 Å and 6 Gd at 3.53 Å"}, "lowest_mixture_of_other_formulas": [{"formula": "GdMgAg", "space_group": "P-62m", "share_of_atoms": 0.562, "formation_energy_eV_per_atom": -0.248, "structure_is_by_analogy": true}, {"formula": "GdMg3", "space_group": "Pm-3m", "share_of_atoms": 0.25, "formation_energy_eV_per_atom": -0.118, "structure_is_by_analogy": true}, {"formula": "Mg2Ag", "space_group": "Fd-3m", "share_of_atoms": 0.188, "formation_energy_eV_per_atom": -0.16, "structure_is_from": "Alexandria"}], "energy_above_that_mixture_meV_per_atom": 134}, "notes_on_the_results": {"notes": ["Another structure of this formula, one from Alexandria in space group Cmcm, lies 131 meV per atom below the crystal. That structure has a formation energy of −0.196 eV per atom and 23.6 Å³ per atom, and is listed with 8 atoms in its primitive cell. On its own mesh of k-points, that structure's gap is zero in r²SCAN.", "The GdMg₃ in the mixture lies 18 meV per atom below a measured form, which is in space group Fm-3m (COD 1523327).", "The relaxed crystal is itself among the listed phases, one from the Materials Project, and the Materials Project or the COD lists a sample in its space group.", "In its magnetic order, a distortion strains the crystal by up to 1.4%, which is averaged out in the structure that is given."]}, "run_times": {"relaxation_and_ground_state": ["r²SCAN single point, 8 runs (spin-polarised): from 8 s (4 atoms, 5×5×5 k-mesh) to 29 s (16 atoms, 128 k-points, light settings) on 4 vCPUs (AMD EPYC), summing to 2.0 min.", "r²SCAN relaxation (4 atoms, 432 k-points, spin-polarised, 4 steps): 11 s on 4 vCPUs (AMD EPYC).", "r²SCAN relaxation, 2 runs (spin-polarised): 8 s (4 atoms, 13×13×13 k-mesh, 2 steps) and 10 s (8 atoms, 216 k-points, 4 steps) on 16 vCPUs (AMD EPYC).", "r²SCAN single point with band energies (8 atoms, 490 k-points, bands at 144 k-points, spin-polarised): 15 s on 16 vCPUs (AMD EPYC).", "Together these used 18 vCPU-minutes."]}}